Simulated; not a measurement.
{"formula": "Hf3Si2", "space_group": "P4/mbm", "property": "shifts of the vibrations at Γ with pressure", "method": {"name": "harmonic modes at Γ, from force constants by perturbation theory in r²SCAN, in cells with 2% less and more volume, with the shape and atoms relaxed", "program": "The DFT code, with our own scripts for the modes and their slopes", "known_error": "In our only test on a metal, Sb, the slope was nearly twice the measured one, while in 14 insulators without moments, half of 62 measured slopes, all under 10 cm⁻¹ per GPa, were met within 0.4."}, "notes": ["A Grüneisen parameter is −d ln ν/d ln V, and a slope is that times the frequency over the bulk modulus, both at zero pressure and 0 K.", "In our tests, two codes' Grüneisen parameters differed by up to 0.15 for lines above 170 cm⁻¹, and mostly by up to 0.4 for those from 90 to 150, and none under 90 was compared. For a line near 90 cm⁻¹ that pressure softens fast, they were −5.9 and −4.4.", "The k-points can move a metal's low modes far: in our tests a denser mesh raised one by half in one metal, and made a large imaginary one real in another.", "The values leave out spin–orbit coupling."], "caution": "Some of these results are doubtful; see the notes after them.", "values": {"highest_mode_slope_cm-1_per_GPa": 4.7, "highest_mode_gruneisen_parameter": 1.68, "least_gruneisen_parameter_of_modes_from_50_cm-1": 0.8, "modes": [{"frequency_cm-1": 100, "symmetry": "A1u", "allowed_in": "neither Raman nor infrared", "gruneisen_parameter": 0.8, "slope_cm-1_per_GPa": 0.5, "kinetic_energy_and_motion": "Hf 100%"}, {"frequency_cm-1": 113, "symmetry": "B1g", "allowed_in": "Raman", "gruneisen_parameter": 1.1, "slope_cm-1_per_GPa": 0.8, "kinetic_energy_and_motion": "Hf 98%"}, {"frequency_cm-1": 118, "symmetry": "A1g", "allowed_in": "Raman", "gruneisen_parameter": 1.9, "slope_cm-1_per_GPa": 1.5, "kinetic_energy_and_motion": "Hf 97%"}, {"frequency_cm-1": 121, "symmetry": "A2g", "allowed_in": "neither Raman nor infrared", "gruneisen_parameter": 1.4, "slope_cm-1_per_GPa": 1.1, "kinetic_energy_and_motion": "Hf 98%"}, {"frequency_cm-1": 122, "symmetry": "Eu", "allowed_in": "infrared", "gruneisen_parameter": 1.5, "slope_cm-1_per_GPa": 1.3, "kinetic_energy_and_motion": "Hf 98%"}, {"frequency_cm-1": 131, "symmetry": "A2u", "allowed_in": "infrared", "gruneisen_parameter": 1.1, "slope_cm-1_per_GPa": 1.0, "kinetic_energy_and_motion": "Hf 98%"}, {"frequency_cm-1": 133, "symmetry": "Eg", "allowed_in": "Raman", "gruneisen_parameter": 1.6, "slope_cm-1_per_GPa": 1.5, "kinetic_energy_and_motion": "Hf 96%"}, {"frequency_cm-1": 142, "symmetry": "Eu", "allowed_in": "infrared", "gruneisen_parameter": 1.3, "slope_cm-1_per_GPa": 1.2, "kinetic_energy_and_motion": "Hf 97%"}, {"frequency_cm-1": 148, "symmetry": "B1u", "allowed_in": "neither Raman nor infrared", "gruneisen_parameter": 1.8, "slope_cm-1_per_GPa": 1.8, "kinetic_energy_and_motion": "Hf 100%"}, {"frequency_cm-1": 151, "symmetry": "B2g", "allowed_in": "Raman", "gruneisen_parameter": 1.6, "slope_cm-1_per_GPa": 1.6, "kinetic_energy_and_motion": "Hf 100%"}, {"frequency_cm-1": 152, "symmetry": "Eu", "allowed_in": "infrared", "gruneisen_parameter": 1.6, "slope_cm-1_per_GPa": 1.7, "kinetic_energy_and_motion": "Hf 100%"}, {"frequency_cm-1": 307, "symmetry": "Eu", "allowed_in": "infrared", "gruneisen_parameter": 1.7, "slope_cm-1_per_GPa": 3.5, "kinetic_energy_and_motion": "Si 89%"}, {"frequency_cm-1": 312, "symmetry": "B1u", "allowed_in": "neither Raman nor infrared", "gruneisen_parameter": 1.33, "slope_cm-1_per_GPa": 2.8, "kinetic_energy_and_motion": "Si 100%"}, {"frequency_cm-1": 313, "symmetry": "Eg", "allowed_in": "Raman", "gruneisen_parameter": 1.31, "slope_cm-1_per_GPa": 2.8, "kinetic_energy_and_motion": "Si 96%"}, {"frequency_cm-1": 322, "symmetry": "Eu", "allowed_in": "infrared", "gruneisen_parameter": 1.41, "slope_cm-1_per_GPa": 3.1, "kinetic_energy_and_motion": "Si 95%"}, {"frequency_cm-1": 324, "symmetry": "B1g", "allowed_in": "Raman", "gruneisen_parameter": 1.31, "slope_cm-1_per_GPa": 2.9, "kinetic_energy_and_motion": "Si 98%"}, {"frequency_cm-1": 325, "symmetry": "A2u", "allowed_in": "infrared", "gruneisen_parameter": 1.36, "slope_cm-1_per_GPa": 3.0, "kinetic_energy_and_motion": "Si 88%"}, {"frequency_cm-1": 333, "symmetry": "A2g", "allowed_in": "neither Raman nor infrared", "gruneisen_parameter": 1.32, "slope_cm-1_per_GPa": 3.0, "kinetic_energy_and_motion": "Si 98%"}, {"frequency_cm-1": 393, "symmetry": "A1g", "allowed_in": "Raman", "gruneisen_parameter": 1.77, "slope_cm-1_per_GPa": 4.7, "kinetic_energy_and_motion": "Si 97%; stretches Si–Si"}, {"frequency_cm-1": 417, "symmetry": "B2g", "allowed_in": "Raman", "gruneisen_parameter": 1.68, "slope_cm-1_per_GPa": 4.7, "kinetic_energy_and_motion": "Si 100%; stretches Si–Si"}], "bulk_modulus_GPa": 148, "percent_change_of_axes_for_1_percent_of_volume": {"a": 0.28, "c": 0.44}}, "structure": {"cell": {"a": 7.001, "c": 3.658}, "sites": [["Hf", "2a", 0, 0, 0], ["Hf", "4h", 0.1732, 0.6732, 0.5], ["Si", "4g", 0.3764, 0.8764, 0]], "relaxed_in": "r²SCAN", "starting_structure": "a calculated one from the Materials Project"}, "ground_state": {"method": "r²SCAN", "program": "dft", "energy_above_hull_meV_per_atom": 0, "magnetic_order": "none"}, "notes_on_the_results": {"notes": ["If it's really a metal, free electrons largely hide the infrared lines.", "A separate calculation of its harmonic spectrum, by frozen waves, found no imaginary mode at its own wavevectors."]}, "run_times": {"this_property": ["r²SCAN relaxation in a fixed cell, 7 runs (10 atoms, 450 k-points): from 10 s (3 steps) to 18 s (2 steps) on 16 vCPUs, summing to 88 s.", "r²SCAN DFPT Γ-point phonons with their ground state, 3 runs (10 atoms, 450 k-points): 6.0 to 9.6 min each on 16 vCPUs (AMD EPYC), summing to 23 min.", "Together these used 6.4 vCPU-hours."]}}